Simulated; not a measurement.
{"formula": "Ca5As8", "space_group": "C2/m", "property": "refractive index and optical absorption", "method": {"name": "r²SCAN+rVV10 by independent particles, moved to HSE06's gap, without excitons, local fields, phonons or spin–orbit coupling", "program": "dft", "known_error": "In our tests on 54 crystals with direct gaps over 1.2 eV, it missed the refractive index measured below the gap by 3% on average, while Abbe numbers were about a quarter too high, and absorption near the edge was often only half the measured."}, "notes": ["Local fields, which are strong in a molecule or a molecular ion, would lower the index most along its bonds, and can halve the birefringence.", "The onsets share the error of HSE06's gap. In our tests on 150 semiconductors to which it gave 1 to 4 eV, HSE06 missed the measured gap by 0.3 eV on average, and was up to about 1 eV too narrow in ionic ones.", "Coordinates of k are in the reciprocal axes of the conventional cell."], "caution": "Some of these results are doubtful; see the notes after them.", "structure": {"cell": {"a": 7.152, "b": 12.343, "c": 7.767, "beta": 107.89}, "sites": [["Ca", "2a", 0, 0, 0], ["Ca", "4g", 0, 0.3277, 0], ["Ca", "4h", 0, 0.1658, 0.5], ["As", "4i", 0.2596, 0, 0.7498], ["As", "4i", 0.4446, 0, 0.3295], ["As", "8j", 0.2439, 0.3376, 0.7467]], "relaxed_in": "r²SCAN+rVV10", "starting_structure": "a guess, made by putting other elements into another crystal's structure, and relaxing or resizing it with learned potentials"}, "values": {"refractive_index_at_long_wavelengths": 3.22, "electronic_permittivity": 10.4, "refractive_index_at_589_nm": 4.43, "refractive_index_at_589_nm_by_polarisation": {"at 29° from a": 4.19, "along b": 4.31, "at 11° from c": 4.78}, "birefringence_at_long_wavelengths": 0.208, "birefringence_at_589_nm": 0.591, "abbe_number": null, "onset_of_direct_absorption_at_1_per_μm_eV": 1.67, "onset_above_band_gap_eV": 0.49, "onset_of_direct_absorption_at_10_per_μm_eV": 1.95, "direct_absorption_at_589_nm_per_μm": 26, "efficiency_of_an_ideal_solar_cell_0.5_μm_thick_by_direct_absorption_percent": 19.4}, "ground_state": {"method": "r²SCAN+rVV10", "program": "dft", "energy_above_hull_meV_per_atom": 17, "magnetic_order": "none"}, "notes_on_the_results": {"notes": ["Every transition is moved up by 0.42 eV, which makes the least direct gap 1.43 eV, as in HSE06. The band gap in HSE06 is 1.18 eV, and without phonons nothing is absorbed between the two.", "The transition across r²SCAN+rVV10's least direct gap, at a point near k = (0.66, 0, −0.45), is weak: its Kane energy 2|p|²/m is 0.02 eV, as a mean over polarisations. The first transition at that point whose mean Kane energy is 1 eV or more lies 1.17 eV higher.", "Some polarisation reaches 1 per μm at 1.66 eV, and at 1.86 eV all of them do, a spread of 0.21 eV. The first polarisation lies at 7° from a and the last perpendicular to the ab plane, 84° apart.", "Up to 8 eV, the mean ε₂, smoothed, has peaks of 12 at 2.3 eV, 11 at 3.8 eV and 9.4 at 5.6 eV.", "Light of 589 nm lies above the direct gap, so the index there is the real part of a complex one, which we haven't tested and which can change fast with the wavelength. The mean index doesn't rise from 656 nm to 486, where it is 4.30 and 3.77, so it has no Abbe number.", "Sunlight (AM1.5G) offers 40.8 mA/cm² above the band gap of 1.18 eV, of which a film 500 nm thick on a mirror, with no reflection at its front, absorbs 24.1 by direct transitions. With only the radiative loss of a perfect absorber with that gap, a film's efficiency would be 19.4%.", "Spin–orbit coupling, which is left out, narrows the band gap by 0.05 eV, and may move the onsets by as much.", "The remaining notes are on the crystal's structure and ground state.", "At its size, the gap in r²SCAN+rVV10 is typically 20 to 40% too narrow, by our tests, and can be under half the real one."]}, "run_times": {"this_property": ["HSE06 single point with band energies (13 atoms, 48 k-points, bands at 9 k-points): 75 s on 16 vCPUs (AMD EPYC).", "r²SCAN+rVV10 single point with independent-particle optics, 2 runs (13 atoms, 96 k-points): 20 s (1 k-point for the optics, 45 empty bands) and 8.0 min (85 empty bands) on 16 vCPUs (AMD EPYC).", "Together these used 2.6 vCPU-hours."]}}